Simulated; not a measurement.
{"formula": "AsTeSe", "space_group": "C2/m", "property": "point defect", "of": {"defect": "As vacancy"}, "method": {"name": "HSE06 supercell at one k-point, with the atoms held where r²SCAN+rVV10 left them after a search in PBEsol, and corrected for its size", "program": "VASP 6.6.1, with our DFT code for the band gap and the permittivities, and pydefect 0.10.1 for the correction", "known_error": "This sort of defect wasn't checked systematically, but donors' levels deeper than 0.1 eV were 0.3 eV from measured ones on average, and anion vacancies' 0.5 eV."}, "notes": ["The remaining notes are on the crystal's structure and ground state.", "The ground state's two gaps alone don't show whether spin–orbit coupling has inverted the bands.", "With spin–orbit coupling a gap in r²SCAN+rVV10 is usually too narrow, unless the bands are inverted, so it needn't be nearer the real one than the gap without."], "caution": "Some of these results are doubtful; see the notes after them.", "structure": {"cell": {"a": 11.079, "b": 3.993, "c": 7.98, "beta": 106.28}, "sites": [["As", "4i", 0.1272, 0, 0.3415], ["Te", "4i", 0.373, 0, 0.9167], ["Se", "4i", 0.3496, 0, 0.4028]], "relaxed_in": "r²SCAN+rVV10", "starting_structure": "a calculated one from the Alexandria database"}, "values": {"host_band_gap_eV": 0.65}, "ground_state": {"method": "r²SCAN+rVV10", "program": "our DFT code", "energy_above_hull_meV_per_atom": 38, "magnetic_order": "none"}, "notes_on_the_results": {"notes": ["Charges from +3 to −3 were calculated, in a supercell of 48 atoms whose images lie 11.3 Å apart. There, at one mean-value k-point, away from Γ, VASP relaxed 17 defect structures with PBEsol, and then, with r²SCAN+rVV10, the best at each charge that the defect held. A relaxation stops, often at its first step in the second functional, once it is predicted to gain under 4 meV more in the first or 8 meV in the second, and that gain is counted. One that runs out of steps may have up to 50 meV left. The size correction (after Kumagai and Oba) uses a static permittivity taken as 8 to over 200 by axis. In our DFT code's perturbation theory with r²SCAN a polar vibration is imaginary, at 49i cm⁻¹, perhaps only for want of k-points, and that vibration is taken as real and very soft. That functional gives this crystal a direct gap of only 0.35 eV, so the permittivity is a rough one, from a coarse k-mesh that avoids the points of high symmetry.", "VASP then ran HSE06 on three of the defect's structures and on the perfect cell, with the atoms held. Those are the states that were stable in r²SCAN or might become so, and the hybrid hasn't tested any other charge. The valence-band top is the perfect cell's highest level, moved by r²SCAN's step from its k-point to the true top, and the gap of 0.7 eV is HSE06's by our DFT code. These values leave out spin–orbit coupling, which narrows the ground state's gap by 0.18 eV.", "As the Fermi level rises through the gap, the defect's charge seems to go from 0 to −1, then −3. (0/−1) is shallow: no deeper state of its hole was found, and a hydrogen-like model with a calculated band mass of 0.32 free-electron masses binds it by under 0.01 eV. (−1/−3) isn't settled: at a charge of −2, its hole might trap itself in so polar a crystal, and no distortion that would trap it was calculated. Whatever that state's energy, the charges −1 and −3 cross 0.13 eV above the valence-band top and 0.52 eV below the conduction-band bottom. The charge of −1 may not be stable at all, since the state at a charge of −2 may lie lower. No positive state was found to be stable in the gap.", "Counting from the valence-band top, the study from r²SCAN+rVV10's energies, in the same gap, has (0/−1) shallow, under 0.01 eV from the valence-band top by a hydrogen-like model; (−1/−3) unsettled at 0.02 eV.", "At a charge of −1, its 3 nearest Se (at first 2.37 to 2.81 Å away) move about 0.1 Å outwards, and its 2 nearest Te (at first 2.87 Å away) move by 0.4 to 0.7 Å inwards, and two Te have formed a bond of 2.89 Å. At a charge of −3, its 3 nearest Se (at first 2.37 to 2.81 Å away) move about 0.05 Å outwards, and its 2 nearest Te (at first 2.87 Å away) move by up to 0.2 Å outwards and 0.6 Å inwards.", "In HSE06 some of the charge is in a band at a charge of 0, so that state is left out.", "These further numbers aren't settled. A state at a charge of 0 isn't counted, since some of the charge is in a band. If it is counted, then by HSE06's own states, at 0, −1 and −3, (0/−1) lies 0.29 eV inside the valence band. The energy of so spread a hole depends on the cell. At its one k-point, the perfect crystal's highest filled level lies 0.42 eV below the valence-band top, and the hole gains up to 0.10 eV by exchange with itself.", "The remaining notes are on the crystal's structure and ground state.", "In r²SCAN+rVV10, a gap as narrow as this crystal's is often half the real one, or less."]}, "run_times": {"this_property": ["Our DFT code, r²SCAN single point, 2 runs (6 atoms): 4 s (60 k-points) and 37 s (240 k-points) on 4 vCPUs.", "Our DFT code, r²SCAN single point with band energies, 4 runs (6 atoms): from 5 s (144 k-points, bands at 33 k-points) to 17 s (144 k-points, bands at 20 k-points) on 4 vCPUs, summing to 43 s.", "Our DFT code, HSE06 single point with band energies, 2 runs (6 atoms, 108 k-points): 50 s (bands at 1 k-point) and 99 s (bands at 3 k-points) on 16 vCPUs.", "Our DFT code, r²SCAN DFPT permittivity and Born charges with their ground state (6 atoms, 60 k-points): 5.1 min on 4 vCPUs (Intel Xeon Platinum 8488C).", "Our DFT code, r²SCAN DFPT Γ-point phonons with their ground state (6 atoms, 60 k-points): 13 min on 4 vCPUs (Intel Xeon 6975P-C).", "pydefect, finite-size charge corrections, 20 runs: 3 to 4 s each on 4 vCPUs (AMD EPYC), summing to 66 s.", "Its runs, timed or not, include those on the perfect crystal, and the semilocal search for the defect's structures."]}}